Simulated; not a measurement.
{"formula": "C11H12O5", "space_group": "P1", "property": "spin–orbit splittings at the band edges", "method": {"name": "r²SCAN with spin–orbit coupling", "program": "dft", "known_error": "In our tests on 11 semiconductors with no atom heavier than tellurium, r²SCAN's split-off energies were typically 5% under the measured ones (in Carrier and Wei, arXiv:cond-mat/0403409), while its gaps are usually too narrow, and its spin splittings have had only one test against measurement (Sakano et al., arXiv:1205.3005)."}, "notes": ["The bands, and so the gap, were made self-consistent with spin–orbit coupling, with no atom moved.", "Coordinates of k are in the reciprocal axes of the conventional cell.", "The remaining notes are on the crystal's structure and ground state.", "In a crystal of molecules, the gap in r²SCAN+rVV10 was typically 35 to 45% narrower than by G₀W₀ in our tests."], "values": {"r²SCAN_gap_without_the_coupling_eV": 3.74, "r²SCAN_gap_with_the_coupling_eV": 3.74, "valence_top_at": "near k = (0.5, 0.42, 0.33)", "conduction_bottom_at": "zone-boundary point k = (0.5, 0.5, 0)", "valence_spin_splitting_meV": 0, "valence_spin_splitting_coefficient_α_eV_Å": "under 0.05", "conduction_spin_splitting_meV": 0, "conduction_spin_splitting_coefficient_α_eV_Å": "under 0.05"}, "structure": {"cell": {"a": 5.085, "b": 7.255, "c": 7.342, "alpha": 78.28, "beta": 70.9, "gamma": 68.31}, "sites": [["C", "1a", 0, 0, 0], ["C", "1a", 0.0664, 0.3402, 0.3728], ["C", "1a", 0.1317, 0.491, 0.4515], ["C", "1a", 0.2379, 0.067, 0.8514], ["C", "1a", 0.3446, 0.5865, 0.3088], ["C", "1a", 0.4171, 0.725, 0.3728], ["C", "1a", 0.4727, 0.5466, 0.115], ["C", "1a", 0.6096, 0.8208, 0.2495], ["C", "1a", 0.6675, 0.6401, 0.9897], ["C", "1a", 0.737, 0.778, 0.0568], ["C", "1a", 0.8421, 0.2589, 0.5173], ["H", "1a", 0.0824, 0.9307, 0.1267], ["H", "1a", 0.2145, 0.4214, 0.5778], ["H", "1a", 0.263, 0.2133, 0.3228], ["H", "1a", 0.3213, 0.7604, 0.5223], ["H", "1a", 0.4677, 0.2374, 0.8182], ["H", "1a", 0.418, 0.4433, 0.0578], ["H", "1a", 0.627, 0.0792, 0.5537], ["H", "1a", 0.6613, 0.9259, 0.3053], ["H", "1a", 0.7639, 0.6073, 0.84], ["H", "1a", 0.8097, 0.1327, 0.0448], ["H", "1a", 0.9243, 0.6081, 0.5072], ["H", "1a", 0.9824, 0.4048, 0.2463], ["O", "1a", 0.2995, 0.1965, 0.9175], ["O", "1a", 0.3603, 0.0077, 0.69], ["O", "1a", 0.7176, 0.3131, 0.6817], ["O", "1a", 0.7861, 0.1252, 0.4526], ["O", "1a", 0.927, 0.8666, 0.9255]], "relaxed_in": "r²SCAN+rVV10", "starting_structure": "a measured one from the Crystallography Open Database"}, "ground_state": {"method": "r²SCAN+rVV10", "program": "dft", "energy_above_hull_meV_per_atom": 171, "magnetic_order": "none"}, "notes_on_the_results": {"notes": ["Without the coupling, neither edge is a threefold level that lies clear of the other bands, so no split-off energy is given.", "Spins at the valence edge: the band's two branches lie within 1 meV of each other. Near the zone-boundary point k = (0.5, 0.5, 0.5) they have no splitting that is linear in k, or one with a coefficient under 0.05 eV Å.", "Spins at the conduction edge: the band's two branches lie within 1 meV of each other. Near the zone-boundary point k = (0.5, 0.5, 0) they have no splitting that is linear in k, or one with a coefficient under 0.05 eV Å.", "The remaining notes are on the crystal's structure and ground state.", "Its volume ends 9% smaller than in the measured structure from which it began. The calculation leaves out thermal and zero-point expansion."]}, "run_times": {"this_property": ["r²SCAN single point, 2 runs (28 atoms): 7 s (60 k-points) and 16 s (200 k-points) on 16 vCPUs (AMD EPYC).", "r²SCAN single point with band energies, 2 runs (28 atoms, 60 k-points): 9 s (bands at 29 k-points) and 13 s (bands at 156 k-points) on 16 vCPUs (AMD EPYC).", "r²SCAN+SOC single point with band energies (28 atoms, 60 k-points, with a search for the band edges over many further k-points): 44 s on 16 vCPUs (AMD EPYC).", "Together these used 24 vCPU-minutes."]}}